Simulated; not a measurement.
{"formula": "B2O3", "space_group": "R-3c", "property": "effective masses", "method": {"name": "r²SCAN+rVV10 without spin–orbit coupling or phonons, as the bare bands' conductivity masses, averaged over each edge's carriers at 300 K", "program": "The DFT code and BoltzTraP2 26.3.1", "known_error": "In our tests against HSE06 with spin–orbit coupling, r²SCAN's mean masses were 8% off for the electrons of 12 semiconductors and 13% off for the holes of nine, which were mostly too light."}, "notes": ["A carrier's mass is the harmonic mean over directions.", "The distance to the next band is the least at one k-point, among the states within 0.1 eV of the edge.", "Values are capped at 50 mₑ. A heavier mass is only rough, and the interpolation's noise can make it far too light.", "Coordinates of k are in the reciprocal axes of the conventional cell.", "The remaining notes are on the crystal's structure and ground state.", "The gap in r²SCAN+rVV10 is typically 20 to 30% too narrow, by our tests."], "values": {"electron_mass_mₑ": 0.71, "electron_masses_by_direction_mₑ": {"in the ab plane": 0.57, "along c": 1.3}, "electron_density_of_states_mass_mₑ": 0.74, "effective_density_of_conduction_states_at_300_K_per_cm3": 1.6e+19, "conduction_bottom_at": "Γ", "distance_to_the_next_conduction_band_eV": 1.65, "hole_mass_mₑ": 1.9, "hole_masses_by_direction_mₑ": {"in the ab plane": 1.3, "along c": "over 50"}, "hole_density_of_states_mass_mₑ": 11, "effective_density_of_valence_states_at_300_K_per_cm3": 8.7e+20, "valence_top_at": "zone-boundary point k = (0, 0.5, 1)", "distance_to_the_next_valence_band_eV": 0.0}, "structure": {"cell": {"a": 4.35, "c": 17.667}, "sites": [["B", "12c", 0, 0, 0.0848], ["O", "18e", 0.3762, 0, 0.25]], "relaxed_in": "r²SCAN+rVV10", "starting_structure": "a calculated one from the Open Quantum Materials Database"}, "ground_state": {"method": "r²SCAN+rVV10", "program": "dft", "energy_above_hull_meV_per_atom": 49, "magnetic_order": "none"}, "notes_on_the_results": {"notes": ["Holes, whose edge lies at the zone-boundary point k = (0, 0.5, 1): 1.29 mₑ in the ab plane and 210 along c, with a harmonic mean of 1.92. Their density-of-states mass, with all bands and valleys, is 10.7 mₑ. At the edge's own wavevector, the next band lies 0.03 eV lower. Among the states within 0.1 eV of the edge, that vertical distance falls to zero.", "The remaining notes are on the crystal's structure and ground state.", "The crystal lies 49 meV per atom above another structure of this formula, a measured one (COD 2105403) in space group Cmc2_1, whose strongest bonds, judged by their lengths, form a three-dimensional network."]}, "run_times": {"this_property": ["r²SCAN+rVV10 single point with band energies (10 atoms, 108 k-points, bands at 72 k-points): 5 s on 4 vCPUs (Intel Xeon).", "r²SCAN+rVV10 single point with band energies, 4 runs (10 atoms, 108 k-points): from 4 s (bands at 320 k-points) to 8 s (bands at 257 k-points) on 16 vCPUs, summing to 23 s.", "BoltzTraP2, band interpolation and Boltzmann transport (10 atoms, 5 bands, 577 irreducible k-points): 11 s on 4 vCPUs (AMD EPYC).", "Together these used 7.2 vCPU-minutes."]}}